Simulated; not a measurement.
{"formula": "RbK2BiSe3", "space_group": "P2_13", "property": "effective masses", "method": {"name": "r²SCAN+rVV10 without spin–orbit coupling or phonons, as the bare bands' conductivity masses, averaged over each edge's carriers at 300 K", "program": "The DFT code and BoltzTraP2 26.3.1"}, "notes": ["The distance to the next band is the least at one k-point, among the states within 0.1 eV of the edge.", "Spin–orbit coupling on its heavy atoms can change the masses markedly.", "Coordinates of k are in the reciprocal axes of the conventional cell.", "The remaining notes are on the crystal's structure and ground state.", "Without spin–orbit coupling, the gap in r²SCAN+rVV10 of a compound of Pb, Bi or Po can be far wider than the real one, as it is in PbTe and Bi₂Te₃.", "With spin–orbit coupling a gap in r²SCAN+rVV10 is usually too narrow, so it needn't be nearer the real one than the gap without."], "caution": "Some of these results are doubtful; see the notes after them.", "values": {"electron_mass_mₑ": 3.4, "electron_density_of_states_mass_mₑ": 10, "effective_density_of_conduction_states_at_300_K_per_cm3": 8.4e+20, "conduction_bottom_at": "near k = (0.34, 0.06, 0.04)", "distance_to_the_next_conduction_band_eV": 0.0, "hole_mass_mₑ": 7.6, "hole_density_of_states_mass_mₑ": 13, "effective_density_of_valence_states_at_300_K_per_cm3": 1.1e+21, "valence_top_at": "near k = (0.34, 0.06, 0.04)", "distance_to_the_next_valence_band_eV": 0.0}, "structure": {"cell": {"a": 9.823}, "sites": [["Rb", "4a", 0.0712, 0.0712, 0.0712], ["K", "4a", 0.3144, 0.3144, 0.3144], ["K", "4a", 0.8207, 0.8207, 0.8207], ["Bi", "4a", 0.5348, 0.5348, 0.5348], ["Se", "12b", 0.0021, 0.2253, 0.3935]], "relaxed_in": "r²SCAN+rVV10", "starting_structure": "a calculated one from the Materials Project"}, "ground_state": {"method": "r²SCAN+rVV10", "program": "dft", "energy_above_hull_meV_per_atom": 0, "magnetic_order": "none"}, "notes_on_the_results": {"notes": ["The remaining notes are on the crystal's structure and ground state.", "The ground state's band edges weren't searched for again with spin–orbit coupling, so its gap with that may be too wide."], "on_the_method": {"known_error": "We have no test on bands as narrow as its electrons' and holes', whose masses depend strongly on the functional, and whose real carriers often hop as small polarons."}}, "run_times": {"this_property": ["r²SCAN+rVV10 single point with band energies, 7 runs (28 atoms, 3×3×3 k-mesh): from 12 s (bands at 2 k-points) to 5.3 min (bands at 320 k-points) on 16 vCPUs (AMD EPYC), summing to 15 min.", "BoltzTraP2, band interpolation and Boltzmann transport (28 atoms, 20 bands, 216 irreducible k-points): 7 s on 4 vCPUs (AMD EPYC).", "Together these used 3.9 vCPU-hours."]}}